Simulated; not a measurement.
{"formula": "Rb2SrCl4", "space_group": "Pbam", "property": "refractive index and optical absorption", "method": {"name": "r²SCAN+rVV10 by independent particles, moved to HSE06's gap, without excitons, local fields, phonons or spin–orbit coupling", "program": "dft", "known_error": "In our tests on 54 crystals with direct gaps over 1.2 eV, it missed the refractive index measured below the gap by 3% on average, while Abbe numbers were about a quarter too high, and absorption near the edge was often only half the measured."}, "notes": ["The onsets rest on HSE06's gap, which is too narrow in such halides, and leave out excitons, which lower a real edge and so take back part of that error. In our tests on five, that gap lay from 1.5 eV under the measured edge of absorption to 0.3 above it.", "The remaining notes are on the crystal's structure and ground state.", "The gap of a halide in r²SCAN+rVV10 is typically 25 to 35% too narrow, by our tests."], "structure": {"cell": {"a": 8.042, "b": 12.842, "c": 4.523}, "sites": [["Rb", "4g", 0.0758, 0.3193, 0], ["Sr", "2b", 0, 0, 0.5], ["Cl", "4g", 0.2191, 0.051, 0], ["Cl", "4h", 0.1411, 0.7973, 0.5]], "relaxed_in": "r²SCAN+rVV10", "starting_structure": "a calculated one from the Alexandria database"}, "values": {"refractive_index_at_long_wavelengths": 1.58, "electronic_permittivity": 2.5, "refractive_index_at_589_nm": 1.6, "refractive_index_at_589_nm_by_polarisation": {"along a": 1.6, "along b": 1.59, "along c": 1.6}, "birefringence_at_long_wavelengths": 0.008, "birefringence_at_589_nm": 0.008, "abbe_number": 50, "onset_of_direct_absorption_at_1_per_μm_eV": 6.44, "onset_above_band_gap_eV": 0.08, "onset_of_direct_absorption_at_10_per_μm_eV": 7.48, "direct_absorption_at_589_nm_per_μm": 0, "efficiency_of_an_ideal_solar_cell_0.5_μm_thick_by_direct_absorption_percent": 0.0}, "ground_state": {"method": "r²SCAN+rVV10", "program": "dft", "energy_above_hull_meV_per_atom": 19, "magnetic_order": "none"}, "notes_on_the_results": {"notes": ["Every transition is moved up by 0.83 eV, which makes the least direct gap 6.35 eV, as in HSE06. That is also its band gap.", "The transition across r²SCAN+rVV10's least direct gap, at Γ, is allowed: its Kane energy 2|p|²/m is 1.42 eV, as a mean over polarisations (0.00 along a, 4.3 along b and 0.00 along c). Another strong transition lies only 0.11 eV higher, and isn't counted.", "Some polarisation reaches 1 per μm at 6.37 eV, and at 6.51 eV all of them do, a spread of 0.13 eV. By axis, it is first reached at 6.45 eV along a, 6.37 eV along b and 6.51 eV along c.", "Up to 13 eV, the mean ε₂, smoothed by 0.1 eV, has peaks of 3.8 at 8.5 eV, 3.0 at 9.5 eV and 3.5 at 10.9 eV."]}, "run_times": {"this_property": ["HSE06 single point with band energies (14 atoms, 18 k-points, bands at 6 k-points): 14 s on 16 vCPUs (Intel Xeon).", "r²SCAN+rVV10 single point with independent-particle optics (14 atoms, 36 k-points, 18-point k-mesh for the optics, 154 bands, k·p interpolation between the k-points): 1.7 min on 4 vCPUs (Intel Xeon).", "r²SCAN+rVV10 single point with independent-particle optics (14 atoms, 36 k-points, 1 k-point for the optics, 59 empty bands): 41 s on 4 vCPUs (Intel Xeon).", "Together these used 13 vCPU-minutes."]}}